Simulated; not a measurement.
{"formula": "CaSn3(P2O7)2", "space_group": "P2_1/c", "property": "Bader charges", "method": {"name": "r²SCAN, with Bader's analysis of the density", "program": "our DFT code", "known_error": "In our tests on over 100 crystals, our DFT code's and VASP's mean charges of an element differed by 0.01 e in the median, and by about 0.3 e at most, in perchlorates, where our DFT code's match a calculation with all the electrons."}, "notes": ["Sites are numbered by element in the order of the structure's list, and are given only where an element's atoms differ by 0.05 e or more.", "A Bader charge is not an oxidation state: in a salt it's usually smaller, and in an alloy it also counts how the atoms share the space.", "Our own script averages the atoms' charges, and gives any maximum of the density on a bond between two like atoms of a non-metal or metalloid to those atoms.", "The values leave out spin–orbit coupling.", "The remaining notes are on the crystal's structure and ground state.", "The gap in r²SCAN is typically 20 to 30% too narrow, by our tests."], "caution": "The crystal's structure or ground state is in some doubt; see the notes after the results.", "structure": {"cell": {"a": 8.812, "b": 7.163, "c": 10.234, "beta": 104.92}, "sites": [["Ca", "2a", 0, 0, 0], ["Sn", "2b", 0.5, 0, 0], ["Sn", "4e", 0.2908, 0.1288, 0.4653], ["P", "4e", 0.067, 0.0598, 0.6841], ["P", "4e", 0.307, 0.7214, 0.1795], ["O", "4e", 0.1106, 0.5505, 0.8677], ["O", "4e", 0.1349, 0.2024, 0.6014], ["O", "4e", 0.1285, 0.6423, 0.1559], ["O", "4e", 0.1178, 0.0936, 0.8345], ["O", "4e", 0.2781, 0.5912, 0.6074], ["O", "4e", 0.3877, 0.5808, 0.106], ["O", "4e", 0.3868, 0.7271, 0.328]], "relaxed_in": "r²SCAN", "starting_structure": "a calculated one from the Materials Project"}, "values": {"mean_charges_e": {"Ca": 1.7, "Sn": 1.53, "P": 3.87, "O": -1.55}, "charges_of_unlike_sites_e": {"Sn1": 1.4, "Sn2": 1.59, "O1": -1.52, "O2": -1.54, "O3": -1.62, "O4": -1.57, "O5": -1.55, "O6": -1.53, "O7": -1.54}, "mean_basin_volumes_Å3": {"Ca": 12.8, "Sn": 21.6, "P": 2.9, "O": 15.9}}, "ground_state": {"method": "r²SCAN", "program": "our DFT code", "energy_above_hull_meV_per_atom": 67, "magnetic_order": "none"}, "notes_on_the_results": {"notes": ["The remaining notes are on the crystal's structure and ground state.", "The crystal's relaxation moved far from the starting structure."]}, "run_times": {"this_property": ["Our DFT code, r²SCAN single point with Bader charges (44 atoms, 60 k-points): 52 s on 16 vCPUs (Intel Xeon)."]}}